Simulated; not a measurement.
{"formula": "Nb9VO25", "space_group": "I-4", "property": "band gap under pressure", "method": {"name": "r²SCAN, from cells of slightly less and more volume with the shape and atoms relaxed, at 0 K", "program": "dft", "known_error": "In our tests of r²SCAN on nine mostly stiff crystals without moments, the gap's dE/d ln V was on average 1.0 eV from the measured one and its dE/dP 7 meV per GPa, though a soft crystal's error per GPa can be many times that."}, "notes": ["The remaining notes are on the crystal's structure and ground state.", "In our tests on thirteen oxides of pentavalent V, the gap in r²SCAN was from 13% narrower than the measured one to 30% wider, and more often wider."], "caution": "Some of these results are doubtful; see the notes after them.", "structure": {"cell": {"a": 15.79, "c": 3.818}, "sites": [["Nb", "2a", 0, 0, 0], ["Nb", "8g", 0.106, 0.2183, 0.0002], ["Nb", "8g", 0.1161, 0.6752, 0.992], ["V", "2c", 0, 0.5, 0.25], ["O", "2b", 0, 0, 0.5], ["O", "8g", 0.012, 0.7204, 0.9924], ["O", "8g", 0.0515, 0.116, 0.0013], ["O", "8g", 0.055, 0.4271, 0.4894], ["O", "8g", 0.112, 0.2513, 0.4979], ["O", "8g", 0.1473, 0.6584, 0.5012], ["O", "8g", 0.1764, 0.783, 0.0076]], "relaxed_in": "r²SCAN", "starting_structure": "a calculated one from the Materials Project"}, "values": {"gap_slope_with_pressure_meV_per_GPa": 20.1, "gap_slope_with_log_volume_eV": -3.2, "least_direct_gap_slope_with_log_volume_eV": null, "hydrostatic_bulk_modulus_GPa": 159}, "ground_state": {"method": "r²SCAN", "program": "dft", "energy_above_hull_meV_per_atom": 0, "band_gap_eV": 2.54, "magnetic_order": "none"}, "notes_on_the_results": {"notes": ["With 2% less and more volume (steps of 0.02 in ln V), and the shape and atoms relaxed, the pressure changes by +3.32 and −3.05 GPa, which is a bulk modulus of 159 GPa. Each 1% of volume changes a by 0.40% and c by 0.21%.", "The r²SCAN gap changes by +67 meV when squeezed and by −61 meV when stretched, so dE/d ln V is −3.20 eV and dE/dP is 20.1 meV per GPa.", "The least direct gap changes by +68 meV when squeezed and by −83 meV when stretched. Those make no single slope. The squeezed side alone gives a dE/d ln V of −3.39 eV and the stretched side −4.15, and neither counts as a result.", "Its elastic constants didn't settle whether the structure is mechanically stable, and these results are for it with its symmetry kept."]}, "run_times": {"this_property": ["r²SCAN relaxation in a fixed cell, 5 runs (35 atoms, 80 k-points): from 42 s (4 steps) to 74 s (7 steps) on 16 vCPUs (AMD EPYC), summing to 4.8 min.", "r²SCAN single point with band energies, 3 runs (35 atoms, 24 k-points, bands at 17 k-points): 14 to 22 s each on 16 vCPUs (AMD EPYC), summing to 54 s.", "Together these used 92 vCPU-minutes."]}}